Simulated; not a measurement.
{"formula": "GdTl", "space_group": "P4/mmm", "property": "surface energy and work function", "of": {"face": "(1 0 1)", "termination": "GdTl, with GdTl at 2.76 Å beneath it as cut"}, "method": {"name": "r²SCAN on a slab", "program": "dft", "known_error": "In our r²SCAN tests on four faces of Fe and Ni, work functions were 0.25 to 1.0 eV too low, and Fe's mean surface energy matched measurement; other magnets' are untested."}, "notes": ["The slab was started in the crystal's magnetic order, and no other was tried at the face.", "The surface stress is rough: in our test on one face of a metal, it went from 0.8 to 1.9 N/m with the mesh and the thickness.", "The moments are sizes, for each element's outermost atoms, however deep those lie. Each is within a sphere whose radius is about 0.4 of its atom's shortest bond, so a change in that bond at the face changes the value by that alone.", "The cut breaks 20.1 Gd–Tl (3.34 Å), 5.0 Gd–Gd (3.48 Å) and 5.0 Tl–Tl (3.48 Å) bonds per nm², for the two new faces together.", "The slab is bare and stoichiometric. A learned potential (PET-OMat, with Tb for Gd) chose its cut and starting positions, from which r²SCAN relaxed it. A reconstruction may have been missed, and no other thickness was tried.", "The values leave out spin–orbit coupling.", "The remaining notes are on the crystal's structure and ground state.", "r²SCAN can choose the wrong magnetic order in a metal."], "caution": "The crystal's structure or ground state is in some doubt; see the notes after the results.", "structure": {"cell": {"a": 3.482, "c": 4.523}, "sites": [["Gd", "1a", 0, 0, 0], ["Tl", "1d", 0.5, 0.5, 0.5]], "relaxed_in": "r²SCAN", "starting_structure": "a calculated one from the Materials Project", "slab": {"atoms": 16, "thickness_A": 11.0, "surface_cell": {"a": 3.48, "b": 11.42, "gamma": 90.0}}}, "values": {"surface_energy_J_per_m2": 0.86, "work_function_eV": 3.64, "tensile_surface_stress_averaged_over_directions_N_per_m": 1.0, "outer_atoms_move_out_from_slab_middle_A": {"Tl": 0.05, "Gd": -0.03}, "moment_within_spheres_of_topmost_atoms_μB": {"Gd": 7.48}, "their_moment_within_spheres_in_the_crystal_μB": {"Gd": 7.45}}, "ground_state": {"method": "r²SCAN", "program": "dft", "energy_above_hull_meV_per_atom": 0, "magnetic_order": "antiferromagnetic"}, "notes_on_the_results": {"notes": ["The remaining notes are on the crystal's structure and ground state.", "The crystal's relaxation began in space group Pm-3m with 2 atoms in the primitive cell, and didn't keep that symmetry.", "Learned potentials relaxed some other structures of this formula and put them higher, and DFT didn't calculate them, so one may still be lower."]}, "run_times": {"this_property": ["The learned potential PET-OMat, first guess at the structure, which DFT may not use (4 atoms): 9 s on 4 vCPUs (AMD EPYC).", "The learned potential PET-OMat, screening and relaxations of candidate slabs, 4 runs (at most 96 atoms): from 15 s (1 face) to 59 s (12 faces) on 16 vCPUs, summing to 1.9 min.", "r²SCAN relaxation in a fixed cell (16 atoms, 44 k-points, spin-polarised, cell with vacuum, 5 steps): 66 s on 16 vCPUs (Intel Xeon).", "r²SCAN single point (16 atoms, 80 k-points, spin-polarised, cell with vacuum): 4 s on one H100 GPU.", "r²SCAN single point (4 atoms, 1,920 k-points, spin-polarised): 45 s on 4 vCPUs (Intel Xeon 6975P-C).", "r²SCAN relaxation in a fixed cell, 4 runs (spin-polarised, cell with vacuum): from 33 s (8 atoms, 121 k-points, 4 steps) to 2.5 min (24 atoms, 22 k-points, 5 steps) on 16 vCPUs, summing to 4.5 min.", "r²SCAN single point, 3 runs (spin-polarised): from 25 s (4 atoms, 2,048 k-points) to 75 s (8 atoms, 256 k-points, cell with vacuum) on 4 vCPUs (Intel Xeon), summing to 2.2 min.", "r²SCAN single point, 5 runs (spin-polarised): from 18 s (8 atoms, 912 k-points) to 2.4 min (24 atoms, 48 k-points, cell with vacuum) on 16 vCPUs, summing to 4.2 min.", "Together these used 3.4 vCPU-hours and 4 s of an H100.", "These runs were for 5 cuts of its faces together."]}}